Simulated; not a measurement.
{"formula": "Sm2OS2", "space_group": "P2_1/c", "property": "dielectric response", "method": {"name": "r²SCAN perturbation theory, at 0 K", "program": "our DFT code", "known_error": "In our tests against measurements, in r²SCAN, electronic permittivities of main-group and closed-shell compounds were typically 4% too high (65 crystals), and static ones under 20 were 4% off (85, mostly measured at room temperature); in oxides with 4f in the core, three electronic ones were within 7% and four static ones under 30 were 1 to 22% off."}, "notes": ["The indices and the reflectance, at normal incidence, hold well below the gap and above the vibrations, and the polarisability is by Clausius and Mossotti's relation. A single permittivity is a mean over directions, and the single index and the reflectance follow from the mean electronic permittivity. The principal indices are listed lowest first, and the birefringence is their spread.", "Tensors have x along a and y in the plane of a and b, and a Born tensor is that of the atom at its site's listed position, with a row for each direction of the field. An element's sites are numbered in the structure's order.", "The listed frequencies are harmonic, at Γ and transverse, with each degenerate set given once. Stability away from Γ wasn't calculated.", "The remaining notes are on the crystal's structure and ground state.", "Sm is calculated as trivalent, with its 4f electrons held in the core, so their moment and levels are left out. Its PAW file is pslibrary's, regenerated with an added f projector that was set by agreement with VASP.", "Sm's empty 4f level may really lie below the conduction band, and narrow the gap.", "The gap in r²SCAN is usually too narrow, unless a real 4f level lies inside it."], "caution": "The crystal's structure or ground state is in some doubt; see the notes after the results.", "values": {"static_permittivity": 16.6, "electronic_permittivity": 5.86, "ionic_permittivity": 10.7, "refractive_index": 2.42, "principal_refractive_indices": [2.367, 2.441, 2.456], "birefringence": 0.089, "reflectance_below_the_gap": 0.173, "electronic_polarisability_Å3_per_formula_unit": 15.2, "static_permittivity_tensor": [[16.5, 0, -0.2], [0, 16.4, 0], [-0.2, 0, 16.9]], "electronic_permittivity_tensor": [[5.8, 0, -0.21], [0, 5.96, 0], [-0.21, 0, 5.83]], "born_charges_e": [{"site": "Sm1", "mean": 4.06, "tensor": [[4.0, 0.25, -0.29], [0.18, 4.05, -0.1], [-0.17, -0.06, 4.14]]}, {"site": "Sm2", "mean": 3.94, "tensor": [[3.92, -0.03, -0.07], [0.14, 4.19, -0.03], [-0.09, -0.08, 3.73]]}, {"site": "O", "mean": -2.93, "tensor": [[-3.0, 0.18, 0.05], [0.22, -3.0, 0.07], [-0.03, 0.08, -2.8]]}, {"site": "S1", "mean": -2.57, "tensor": [[-2.57, -0.18, 0.39], [-0.19, -2.51, -0.19], [0.29, -0.18, -2.64]]}, {"site": "S2", "mean": -2.5, "tensor": [[-2.35, -0.21, -0.09], [-0.11, -2.73, 0.18], [0, 0.37, -2.43]]}], "infrared_active_frequencies_cm-1": [68, 84, 100, 106, 113, 128, 144, 160, 161, 177, 178, 187, 199, 204, 214, 222, 226, 232, 251, 267, 291, 370, 374, 406, 421, 451, 452], "permittivity_that_each_adds": [0.05, 0.08, 0.0, 0.1, 0.01, 0.08, 1.13, 0.05, 1.2, 0.27, 0.08, 1.23, 1.71, 1.22, 0.9, 0.36, 0.01, 0.69, 0.0, 0.11, 0.08, 0.26, 0.45, 0.16, 0.41, 0.06, 0.02], "other_optical_frequencies_cm-1": [65, 84, 84, 98, 101, 112, 120, 126, 132, 145, 159, 176, 185, 186, 203, 216, 217, 228, 233, 257, 268, 268, 273, 295, 370, 372, 397, 410, 458, 505], "highest_polar_longitudinal_frequency_cm-1": 481}, "structure": {"cell": {"a": 8.442, "b": 7.071, "c": 6.998, "beta": 99.01}, "sites": [["Sm", "4e", 0.079, 0.1389, 0.3173], ["Sm", "4e", 0.362, 0.5549, 0.249], ["O", "4e", 0.117, 0.0875, 0.6493], ["S", "4e", 0.1777, 0.6401, 0.5681], ["S", "4e", 0.4224, 0.2237, 0.4706]], "relaxed_in": "r²SCAN", "starting_structure": "a calculated one from the Materials Project"}, "ground_state": {"method": "r²SCAN", "program": "our DFT code", "energy_above_hull_meV_per_atom": 4, "magnetic_order_without_4f_moments": "none"}, "notes_on_the_results": {"notes": ["Of the 10.7 that the ions add to the mean permittivity, 1.71 comes from the vibration at 199 cm⁻¹ (kinetic energy 84% S and 14% Sm), 1.23 from that at 187 cm⁻¹ (86% S and 11% Sm) and 1.22 from that at 204 cm⁻¹ (81% S and 18% Sm). The lowest vibration that adds 0.1 or more is at 106 cm⁻¹ (91% Sm), and adds 0.10. The polar vibrations' mean frequency, weighted by what each adds and taken over inverse squares, is 189 cm⁻¹.", "The lowest optical vibration's kinetic energy is 84% Sm and 15% S, and the highest one's 98% O.", "The structure's symmetry forbids piezoelectricity.", "The remaining notes are on the crystal's structure and ground state.", "Learned potentials relaxed some other structures of this formula and put them higher, and DFT didn't calculate them, so one may still be lower."]}, "run_times": {"this_property": ["Our DFT code, r²SCAN DFPT Γ-point phonons, permittivity and Born charges with their ground state (20 atoms, 40 k-points, 192-point k-mesh for the field's response in a reduced basis): 7.2 min on 16 vCPUs (AMD EPYC)."]}}